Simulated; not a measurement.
{"formula": "SmOBr", "space_group": "P4/nmm", "property": "Seebeck coefficient against doping and temperature", "of": {"carriers": "holes"}, "method": {"name": "Boltzmann equation at a constant relaxation time, on r²SCAN's bands with spin–orbit coupling and without rVV10", "program": "VASP 6.6.1 and BoltzTraP2 26.3.1", "known_error": "In our only tests with gaps over 1 eV in r²SCAN, on three oxides and TiCoSb, whose gaps reach 2.2 eV, it fell short of all 14 measured coefficients, typically by a third."}, "notes": ["The bands are VASP's, with its own PAW files, since our DFT code can't give spin–orbit coupling with the PAW files that we made to hold 4f in the core. So their gap without the coupling can differ from the ground state's.", "BoltzTraP2 interpolated the bands from 132 k-points that symmetry leaves distinct, and misses further points near the edges by about 1 meV.", "Each mass is that of one parabolic band with as many holes and the same conductivity or Seebeck coefficient.", "The values without an axis are for grains of all orientations side by side.", "While one sign of carrier conducts, the coefficient depends on how the relaxation time changes with energy, and not on its length. The second set of values has scattering in proportion to the density of states, which in doped crystals missed measurements by more, nearly always falling short, and sometimes had the wrong sign.", "Doping only moves the Fermi level in the static crystal's bands, which is crude at 10²¹ per cm³. Phonon drag and polarons are left out, and whether the crystal can be so doped or so heated isn't calculated.", "The remaining notes are on the crystal's structure and ground state.", "Sm is calculated as trivalent, with its 4f electrons held in the core, so their moment and levels are left out. Its PAW file is pslibrary's, regenerated with an added f projector that was set by agreement with VASP.", "Sm's empty 4f level may really lie below the conduction band, and narrow the gap.", "The gap in r²SCAN+rVV10 is usually too narrow, unless a real 4f level lies inside it."], "caution": "Some of these results are doubtful; see the notes after them.", "structure": {"origin_choice": 2, "cell": {"a": 3.94, "c": 7.909}, "sites": [["Sm", "2c", 0.25, 0.25, 0.1479], ["O", "2a", 0.75, 0.25, 0], ["Br", "2c", 0.25, 0.25, 0.6531]], "relaxed_in": "r²SCAN+rVV10", "starting_structure": "a measured one from the Crystallography Open Database"}, "values": {"net_doping_per_cm3": [1e+18, 1e+19, 1e+20, 1e+21], "seebeck_coefficient_microvolt_per_K": {"300 K": [627, 430, 241, 86], "600 K": [720, 522, 325, 141], "900 K": [768, 570, 373, 183]}, "seebeck_coefficient_with_scattering_by_density_of_states_microvolt_per_K": {"300 K": [539, 344, 173, 49], "600 K": [655, 457, 265, 98], "900 K": [712, 513, 317, 134]}, "seebeck_coefficient_by_axis_microvolt_per_K": {"a": {"300 K": [633, 436, 244, 90], "600 K": [728, 530, 333, 152], "900 K": [778, 580, 383, 193]}, "c": {"300 K": [618, 421, 235, 78], "600 K": [704, 506, 309, 119], "900 K": [747, 548, 351, 158]}}, "conductivity_over_relaxation_time_1e18_per_ohm_m_s": {"300 K": [0.015, 0.15, 1.5, 15], "600 K": [0.014, 0.14, 1.4, 13], "900 K": [0.013, 0.13, 1.3, 12]}, "conductivity_over_relaxation_time_by_axis_1e18_per_ohm_m_s": {"a": {"300 K": [0.014, 0.14, 1.4, 14], "600 K": [0.014, 0.14, 1.4, 13], "900 K": [0.013, 0.13, 1.3, 12]}, "c": {"300 K": [0.017, 0.17, 1.7, 15], "600 K": [0.015, 0.15, 1.5, 13], "900 K": [0.012, 0.12, 1.2, 10]}}, "fermi_level_below_the_valence_band_top_eV": {"300 K": [-0.11, -0.05, 0.01, 0.13], "600 K": [-0.29, -0.18, -0.05, 0.1], "900 K": [-0.5, -0.32, -0.14, 0.07]}, "conductivity_mass_in_electron_masses": {"300 K": [1.9, 1.9, 1.9, 1.9], "600 K": [2.0, 2.0, 2.0, 2.1], "900 K": [2.2, 2.2, 2.2, 2.4]}, "seebeck_mass_in_electron_masses": {"300 K": [2.8, 2.8, 2.9, 3.0], "600 K": [2.9, 2.9, 2.9, 2.8], "900 K": [2.8, 2.8, 2.8, 2.7]}, "highest_power_factor_over_relaxation_time_1e10_W_per_m_K2_s": {"300 K": 12, "600 K": 27, "900 K": 39}, "doping_at_that_power_factor_per_cm3": {"300 K": 5e+20, "600 K": 8e+20, "900 K": 1e+21}, "seebeck_coefficient_at_that_power_factor_microvolt_per_K": {"300 K": 130, "600 K": 161, "900 K": 183}, "gap_of_these_bands_eV": 4.78}, "ground_state": {"method": "r²SCAN+rVV10", "program": "our DFT code", "energy_above_hull_meV_per_atom": 0, "magnetic_order_without_4f_moments": "none"}, "notes_on_the_results": {"notes": ["The bands have a gap of 4.78 eV, against a gap of 4.92 eV without spin–orbit coupling. The 4f electrons of Sm are held in the core. That leaves out their moments, which would scatter the carriers, and their levels, which may lie in the gap and trap them.", "Within 0.3 eV of their top, the valence bands have maxima at Γ (one valley) and at Γ (one valley, 0.03 eV lower).", "The highest power factor is sought among the dopings of 10¹⁷ to 10²¹ per cm³ that give the coefficient the carriers' own sign, and leave the Fermi level within 0.5 eV of the gap. At 900 K it is still rising at one of those limits."]}, "run_times": {"this_property": ["VASP, r²SCAN single point, 2 runs (6 atoms): 26 s (75 k-points, light settings) and 66 s (192 k-points) on 4 vCPUs (AMD EPYC).", "VASP, r²SCAN single point with band energies (6 atoms, 64 k-points, bands at 79 k-points): 68 s on 4 vCPUs (AMD EPYC).", "VASP, r²SCAN+SOC single point with band energies, 3 runs (6 atoms, 64 k-points): from 5.7 min (bands at 7 k-points) to 22 min (bands at 117 k-points) on 4 vCPUs (AMD EPYC), summing to 37 min.", "BoltzTraP2, band interpolation and Boltzmann transport (6 atoms, 10 bands, 132 irreducible k-points): 5 s on 4 vCPUs (Intel Xeon).", "BoltzTraP2, band interpolation and search for valleys (6 atoms, 10 bands, 132 irreducible k-points): 2 s on 4 vCPUs (Intel Xeon).", "Together these used 2.6 vCPU-hours."]}}